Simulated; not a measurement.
{"formula": "CuFe2O4", "space_group": "Imma", "property": "the electronic and static permittivities, Born charges and optical vibrations at Γ", "method": {"name": "the dielectric response, starting from the crystal as relaxed in PBE0", "program": "our DFT code", "run_in": "PBE0", "as_run": ["Our DFT code calculated the response to a field and the vibrations at Γ by perturbation theory in PBE0, for the relaxed crystal, in its magnetic order. The force constants come from a coarser k-mesh than usual, on which soft polar vibrations come out too soft."], "by_quantity": ["birefringence: PBE0, of the electrons alone, at long wavelengths; in size", "refractive index: PBE0, of the electrons alone, at long wavelengths"], "in_general": "Perturbation theory gives the electronic permittivity and, except in most magnets, the Born charges. Where it can't take the ground state's functional, another stands in. Harmonic vibrations give the ions' part. Against measurements, r²SCAN's electronic permittivity was typically 5% off (HSE06's 2%), at worst 31% high or 66% low, and the top frequency 3%. Across 120 crystals, r²SCAN's static permittivity was typically 4% off below 20, and 21% above. Our DFT code gives the electrons' response and force constants. A repeat uses VASP. Our own scripts take slopes where runs give only forces or Berry phases, impose symmetry and sum rules, find the modes, and apply Gonze and Lee's formulas.", "caveats": ["CuFe₂O₄ is a mostly inverse spinel, cubic when quenched and tetragonal when cooled slowly, with Cu and Fe mixed on the octahedral sites. This is an ordered model of the wholly inverse one, in Imma."]}, "notes": ["Our DFT code calculated the response to a field and the vibrations at Γ by perturbation theory in PBE0, for the relaxed crystal, in its magnetic order. The force constants come from a coarser k-mesh than usual, on which soft polar vibrations come out too soft."], "values": {"electronic_permittivity": 5.4, "static_permittivity": 15.5, "refractive_index": 2.324, "birefringence": 0.156, "lowest_optical_vibration_at_Γ_in_cm⁻¹": 113, "highest_vibration_at_Γ_without_the_longitudinal_shift_in_cm⁻¹": 718, "highest_vibration_at_Γ_with_the_longitudinal_shift_in_cm⁻¹": 718}, "structure": {"cell": {"a": 5.804, "b": 5.759, "c": 8.827}, "sites": [["Cu", "4a", 0, 0, 0], ["Fe", "4c", 0.25, 0.25, 0.25], ["Fe", "4e", 0, 0.25, 0.6099], ["O", "8h", 0, 0.0139, 0.2668], ["O", "8i", 0.232, 0.25, 0.0153]], "relaxed_in": "PBE0", "starting_structure": "a guess, made by putting its elements into the structure of NiFe2O4 from the Materials Project"}, "notes_on_the_results": {"notes": ["Electronic permittivity ε∞, with the ions held: 5.53 along a, 5.70 along b and 4.97 along c, with a mean of 5.40. Well below the gap and above the vibrations, the mean gives a refractive index of 2.324, and the birefringence is 0.156.", "Born charges in e, as means over directions: Cu +2.07 (principal values +1.63, +2.19 and +2.41), Fe1 +3.95 (principal values +3.56, +3.68 and +4.61), Fe2 +3.42, O1 −2.52 (principal values −3.59, −2.39 and −1.59), O2 −2.20 (principal values −3.02, −1.88 and −1.70).", "Static permittivity, with the ions free and the cell held: 17.3 along a, 12.8 along b and 16.3 along c, with a mean of 15.5. Of the 10.1 that the ions add to the mean, 2.81 comes from the vibration at 281 cm⁻¹ (kinetic energy 66% O and 30% Fe), 1.90 from that at 309 cm⁻¹ (54% O, 25% Fe and 21% Cu) and 1.05 from that at 337 cm⁻¹ (53% Fe and 37% O). The lowest vibration that adds 0.1 or more is at 135 cm⁻¹ (72% Fe and 22% Cu), and adds 0.25. The polar vibrations' mean frequency, weighted by what each adds and taken over inverse squares, is 304 cm⁻¹.", "Optical vibrations at Γ, without the longitudinal shift, run from 113 to 718 cm⁻¹, and number 39. The lowest one's kinetic energy is 81% Cu and 15% Fe, and the highest one's 100% O. With the field that a long polar wave brings, the polar vibrations reach 715 cm⁻¹ at most, so the highest frequency is still the 718 of one that isn't polar."]}, "run_times": {"this_calculation": ["Our DFT code, PBE0 DFPT Γ-point phonons with their ground state (14 atoms, 3×3×3 k-mesh, spin-polarised): 38 min on 16 vCPUs (Intel Xeon).", "Our DFT code, PBE0 single point (14 atoms, 72 k-points, spin-polarised): 30 s on 16 vCPUs (AMD EPYC).", "Our DFT code, PBE0 DFPT permittivity and Born charges with their ground state (14 atoms, 72 k-points, spin-polarised): 2.4 h on 32 vCPUs (AMD EPYC).", "Together these used 86 vCPU-hours."]}}